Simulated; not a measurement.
{"fragment": "MoO2Cl2", "formula": "MoO2Cl2", "covered_by": "NH*, 14 in the cell, or 12.6 a nm²", "face": "Mo(321)", "about": "Part of a network of reactions for the thermal atomic layer deposition of Mo on itself. The slab was cut from the crystal at rev-vdW-DF2's lattice (a = 3.149 Å), and is 8.2 Å thick, with its lowest 45% of atoms held. It has narrow (110) terraces, between close-packed steps. In rev-vdW-DF2's tests of this slab with Cl, CO and an adatom, a finer k-mesh than the energies' moved an energy of adsorption by up to 0.02 eV (0.9%), a wider cell (where the site was the same) by 0.010 eV (0.5%), and more held layers by 0.007 eV (0.4%), where the percentages are of those energies' mean size.", "method": "Plane-wave PAW DFT in our DFT code. rev-vdW-DF2 made the structures and vibrations, from starts that learned potentials proposed, and r²SCAN+rVV10, optB88-vdW and RPBE are single points on those structures. optB88-vdW is close kin to rev-vdW-DF2, so their agreement shows little. RPBE has no dispersion, so it binds large fragments too weakly, to the slab and to each other. A star marks what is adsorbed. Energies are electronic, with no zero-point energy unless they say so. PET-MAD ran with D3 dispersion. The slab is Mo66, with its lowest 30 atoms held, in a cell of 1.11 nm² by 25 Å, with a dipole correction. Its k-mesh is 2×2 shifted for structures and 3×3 for energies, which are extrapolated from a Gaussian smearing of 0.2 eV. Each energy had a search for lower electronic states. rev-vdW-DF2's also tested for a magnet, and the other methods have spin only where it found one. In a bond or a structure the slab's atoms are marked (s) and the layer's (l), and z is from the slab's highest atom under the layer alone. Atoms count as bonded within 1.22 times the sum of their covalent radii plus 0.1 Å, and hollows of different stacking aren't told apart. Wavenumbers are with the slab held still, so by the reduced mass the stretch of a bond to one of its atoms is too low, by up to about half where that atom is much the lighter. The layer is held still too, so the stretch of a heavy atom's bond to one of its light atoms can be several times too low. The layer's copies are spectators, and whatever the equation names is added to them. Every structure has that same count, which stay whole on the slab but are arranged anew, and its energy is taken against the layer alone, as its own search arranged it, which needn't be the lowest way. What is added can squeeze the spectators into the rest of a small cell, which can cost more than on a wide face at this coverage. Only a metal atom that is added, bare or in a complex, may bond to spectators, and not if one of its ligands is their like. Any other bond to one counts as another species, and so as another step. Whether such a layer would form, or last at a process's temperature, isn't tested here.", "the_layer_alone_in_rev-vdW-DF2": {"copies_by_their_bonds": {"N to 3 Mo": 6, "N to 4 Mo": 6, "N to 2 Mo": 2}}, "known_errors": ["Against 9 binding energies of H, O and small molecules on Ru, Rh and Ir, derived from measurements, the mean absolute error was 0.33 eV (29% of the mean size) in rev-vdW-DF2, 0.49 (43%) in r²SCAN+rVV10, 0.33 (29%) in optB88-vdW and 0.29 (25%) in RPBE. In rev-vdW-DF2, all of them were too strong. RPBE's error is mostly that of NH₃ and two alkanes, which it binds too weakly or not at all. In rev-vdW-DF2, 7 differences between them of over 0.2 eV (0.61 on average) were 25% off, and 100% had the right sign. So rev-vdW-DF2 missed our pass mark (0.2 eV and 25%, with differences under 50% off and 85% right in sign). Trends between faces are barely tested. No measured case had a halogen, a precursor or a large ligand, or was on Mo or a compound.", "In all 26 whole reactions that were checked against tabulated enthalpies (of metal halides, carbonyls and RuO₄), all four methods put the way from the gaseous precursor to the film too far uphill, by a mean 1.6 to 1.9 eV a molecule (47% to 57% of the mean size). Their spread doesn't show this error, and how it's shared among the steps is unknown.", "That check is of clean faces. Among spectators only two values were checked, water's binding among O on Ru and CO's barrier to burning among O on Rh (with 0.44 of a layer, against the measured 0.5), and the mean absolute error was 0.18 eV (20% of the mean size) in rev-vdW-DF2, 0.33 (37%) in r²SCAN+rVV10, 0.18 (21%) in optB88-vdW and 0.27 (30%) in RPBE. These are too few for a pass.", "A lower arrangement may exist. A fragment that is no step's reactant has seldom had such a start.", "Of 161 random states and tops on covered faces, a search twice as long from another seed found one lower by over 0.1 eV for 29 (18%), by 1.12 eV at most, and only a higher one for 25. It found one for 1 of the 2 that had none.", "In 14 random cases with no spin in the narrower cells, VASP's r²SCAN+rVV10 gave the saddles' heights over their two ends within 0.008 eV of this program's on average (1.0% of their mean size), and 0.04 eV at worst."], "search": "The learned potential PET-MAD relaxed 56 starts, and then 32 changes to the lowest. The starts brought the free molecule down onto the layer or into a hole in it, or took its poses from the clean face, so a lower form may lie behind a barrier. Some were set aside, as two spectators came within bonding distance (17 starts); it broke up (9 starts). Another learned potential relaxed the lowest again. DFT relaxed 4 of the proposed structures.", "reaction": "MoO2Cl2(g) → MoO2Cl2*", "its_energy_eV": {"covered": {"rev-vdW-DF2": -3.47, "r²SCAN+rVV10": -3.94, "optB88-vdW": -3.51, "RPBE": -1.76, "range": "2.18 eV, 69% of their mean size (0.47 eV without RPBE)", "signs": "agree"}, "clean": {"rev-vdW-DF2": -6.17, "r²SCAN+rVV10": -6.82, "optB88-vdW": -6.09, "RPBE": -4.15}}, "rise_from_the_clean_face_eV": {"rev-vdW-DF2": 2.7, "r²SCAN+rVV10": 2.87, "optB88-vdW": 2.59, "RPBE": 2.39, "range": "0.48 eV, 18% of their mean size (0.28 eV without RPBE)", "signs": "agree"}, "entrance": "PET-MAD pressed the molecule through the layer onto the slab and lifted it off in several ways, and DFT relaxed only the highest point of the lowest one or two, with the height of its centre held and springs that keep its bonds from stretching far, which can raise it. A point whose layer then moved by over 0.8 Å is passed over, so the easiest way in may be lower. It lay 4.4 Å from the slab, and at -0.82 eV against the free molecule in rev-vdW-DF2. So no clear barrier over the gas was seen, but the potential may hide one further in.", "in_rev-vdW-DF2": {"bonded": "Mo to 2 Mo; Cl to 2 Mo (×2)", "bonded_on_the_clean_face": "Mo to 6 Mo; Cl to 1 Mo; Cl to 2 Mo; O to 2 Mo (×2)", "bonds_to_the_slab_Å": {"Mo1–Mo(s)": [2.67, 2.88], "Cl2–Mo(s)": [2.46, 2.49], "Cl3–Mo(s)": [2.66, 2.75]}, "own_bonds_Å": {"Mo1–Cl3": 2.43, "Mo1–O4": 1.73, "Mo1–O5": 1.76}, "bader_charge_e": -1.29, "bader_charges_e": {"Mo1": 1.67, "Cl2": -0.55, "Cl3": -0.58, "O4": -0.88, "O5": -0.95}, "work_function_eV": {"the_layer_alone": 3.3, "with_it": 4.44}, "wavenumbers_cm-1": "65 67 117 135 137 147 171 176 190 230 251 271 299 842 903", "to_the_nearest_spectators_Å": ["O5–H(l) 2.48", "Cl2–N(l) 2.87", "Mo1–H(l) 2.91"], "structure_Å": "Mo1 0.00 0.00 2.29; Cl2 2.21 -2.18 2.00; Cl3 -1.80 1.63 2.15; O4 -0.56 -1.31 3.27; O5 1.49 0.91 2.52; Mo(s) -1.08 0.27 -0.13; Mo(s) 0.88 -1.51 0.00; Mo(s) 2.98 -3.47 0.06; Mo(s) -3.13 2.18 -0.09; H(l) 3.17 2.44 1.52; N(l) 4.18 -4.19 1.45; H(l) 2.47 0.35 0.79"}, "doubts": ["Some of these results are doubtful; see the notes after them."], "notes_on_the_results": {"doubts": ["MoO2Cl2* is 0.14 eV higher in rev-vdW-DF2 in the lowest pose found with no bond past the usual limit.", "On PET-MAD 12 of 56 starts of MoO2Cl2* broke up, so it may split where it reaches the slab, as most of those starts put it in a ready hole in the layer. Its state is only the lowest that stayed whole.", "In rev-vdW-DF2 2 of 5 starts of MoO2Cl2* on the clean face didn't stay as they were. The lowest of those became MoO2Cl* + Cl*, 0.04 eV above the given state, which may be short-lived.", "On PET-MAD 71 of 112 starts of MoO2Cl2* on the clean face broke up, so it may split as it lands. Its state is only the lowest that stayed whole."]}, "run_times": ["a search for a fragment's layers with the learned potential PET-MAD (114 atoms): 2,376 s on 16 vCPUs (AMD EPYC).", "anneals by molecular dynamics, and relaxations with a learned potential, and not DFT (94 atoms): 99 s on one shared H100.", "relaxations with a learned potential, and not DFT, 2 runs (94 to 99 atoms): 1 to 2 s each on one shared H100.", "rev-vdW-DF2 relaxation of a slab in our DFT code, 9 runs (94 to 99 atoms): 85 to 497 s each on 16 vCPUs (AMD EPYC, Intel Xeon).", "rev-vdW-DF2 single point on a slab in our DFT code, with a search for lower electronic states, 6 runs (94 to 99 atoms): 27 to 865 s each on 16 vCPUs (AMD EPYC, Intel Xeon).", "a search for a fragment's poses with the learned potential PET-MAD (71 atoms): 1,228 s on 16 vCPUs (AMD EPYC).", "a search for a fragment's poses among spectators with the learned potential PET-MAD (99 atoms): 739 s on 16 vCPUs (Intel Xeon).", "r²SCAN+rVV10 single point on a slab in our DFT code, with a search for lower electronic states, 4 runs (94 to 99 atoms): 178 to 9,959 s each on 16 vCPUs (AMD EPYC, Intel Xeon).", "optB88-vdW single point on a slab in our DFT code, with a search for lower electronic states, 4 runs (94 to 99 atoms): 66 to 469 s each on 16 vCPUs (AMD EPYC, Intel Xeon).", "RPBE single point on a slab in our DFT code, with a search for lower electronic states, 4 runs (94 to 99 atoms): 52 to 470 s each on 16 vCPUs (AMD EPYC, Intel Xeon).", "rev-vdW-DF2 force constants of an adsorbate by finite differences in our DFT code (99 atoms): 535 s on 16 vCPUs (AMD EPYC).", "rev-vdW-DF2 relaxation with a molecule's height held in our DFT code, with the learned potential PET-MAD choosing the steps, 2 runs (99 atoms): 297 to 917 s each on 16 vCPUs (AMD EPYC, Intel Xeon)."]}